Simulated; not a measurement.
{"material": "amorphous Hf₅₀Si₂₃Lu₁₆Al₁₁ oxide", "nominal_atomic_percent": {"Al": 3.84, "Hf": 17.45, "Lu": 5.58, "O": 65.1, "Si": 8.03}, "how_its_cells_were_made": "The learned potential PET-MAD-S 1.6 cooled 6 melts of about 101 atoms (starting temperature 4300 to 4500 K) at 95 to 99 K/ps, with its pressure corrected to DFT's, to 45% of their starting temperature, and then to 300 K in a few ps. VASP, in r²SCAN+rVV10 without spin, then relaxed each glass's atoms and volume at 0 K. Springs kept the hot anions from pairing. So fast a quench leaves more disorder than a real glass has, and the composition may really crystallise or unmix.", "cell": "Number 2 of 6. One cell's values scatter about the glass's.", "atoms_in_the_cell": {"Al": 4, "Hf": 17, "Lu": 6, "O": 65, "Si": 8}, "structure": {"method": "A learned potential's quench, last relaxed in r²SCAN+rVV10 by our DFT code.", "cubic_cell_side_angstrom": 10.876, "positions_angstrom": {"Al": [[9.89, 2.95, 1.65], [5.12, 6.96, 5.53], [9.11, 4.9, 4.35], [2.92, 6.1, 7.76]], "Hf": [[7.86, 7.15, 7.86], [6.26, 10.59, 8.9], [4.54, 3.66, 9.52], [1.59, 4.37, 10.32], [2.99, 0.76, 9.16], [0.35, 5.54, 2.34], [4.77, 1.75, 3.34], [7.56, 1.38, 4.81], [6.95, 4.3, 6.3], [0.79, 1.36, 6.14], [2.44, 8.8, 6.81], [4.24, 10.2, 1.07], [8.01, 4.37, 9.94], [2.51, 4.48, 4.82], [10.16, 0.0, 3.53], [10.76, 7.44, 5.1], [0.03, 4.3, 7.03]], "Lu": [[7.5, 0.4, 1.63], [9.15, 9.77, 9.8], [7.86, 8.31, 4.4], [4.48, 2.16, 6.63], [2.2, 9.5, 3.54], [6.92, 4.22, 2.25]], "O": [[7.98, 6.48, 10.14], [2.46, 4.88, 2.76], [9.52, 1.28, 2.01], [0.89, 3.15, 5.49], [7.4, 0.04, 10.46], [2.24, 10.1, 8.23], [10.34, 2.11, 7.52], [7.05, 2.12, 3.0], [9.59, 1.27, 5.01], [1.03, 0.06, 4.67], [0.72, 10.41, 2.09], [8.42, 2.58, 9.22], [3.91, 7.35, 6.95], [6.51, 6.31, 6.43], [3.54, 0.16, 2.85], [9.75, 7.88, 8.87], [0.65, 5.56, 4.44], [9.88, 4.02, 3.07], [7.37, 4.64, 4.26], [8.46, 3.61, 0.89], [6.16, 4.16, 10.56], [4.13, 5.55, 5.05], [0.47, 3.75, 1.02], [5.97, 8.73, 5.69], [3.48, 4.08, 0.49], [0.33, 8.79, 6.85], [9.24, 6.59, 3.95], [10.67, 0.19, 10.43], [5.42, 0.93, 1.45], [4.65, 6.16, 1.71], [2.4, 0.14, 0.19], [3.59, 9.86, 5.45], [5.25, 3.93, 7.57], [7.2, 6.61, 1.73], [2.48, 1.53, 7.19], [5.41, 0.1, 7.0], [4.56, 10.24, 9.91], [8.62, 8.71, 0.76], [4.83, 1.7, 8.9], [8.01, 10.48, 3.65], [10.02, 9.01, 4.11], [1.62, 6.22, 0.53], [1.69, 7.3, 8.32], [5.84, 7.27, 3.8], [3.4, 2.6, 4.65], [2.5, 2.7, 9.61], [2.04, 4.95, 6.78], [0.91, 7.54, 2.54], [7.73, 2.25, 6.74], [9.73, 6.22, 1.16], [1.84, 7.99, 5.02], [4.86, 3.7, 2.57], [5.7, 0.26, 4.51], [6.97, 8.77, 8.65], [10.59, 6.34, 6.96], [3.3, 5.23, 9.18], [8.71, 7.93, 6.25], [0.11, 4.5, 9.01], [9.17, 4.34, 5.98], [5.94, 2.68, 5.18], [2.97, 8.58, 1.55], [8.43, 0.17, 8.07], [5.63, 8.8, 1.63], [0.88, 8.78, 0.06], [7.89, 5.06, 8.04]], "Si": [[0.13, 7.59, 7.93], [0.9, 10.39, 0.47], [8.47, 7.1, 0.71], [3.83, 4.77, 1.89], [5.17, 10.1, 5.65], [5.74, 7.28, 2.19], [1.63, 7.75, 1.08], [8.77, 1.75, 7.91]]}}, "density": {"method": "The volume that VASP's r²SCAN+rVV10 gave after the learned potential's quench.", "known_error": "It was 4% from the measured density (root mean square) in 45 oxide glasses and dense films.", "g_per_cm3": 7.04}, "thermal_conductivity": {"method": "Calculated by the harmonic theory of Allen and Feldman, in r²SCAN+rVV10 without spin, by our plane-wave PAW DFT code. That relaxed the cell's atoms again at its volume, to 0.003 eV/Å, and found its force constants by perturbation theory, at 500 eV and Γ. They were interpolated to 4×4×4 wavevectors, with the long-ranged forces of the Born charges. A mode's diffusivity sums its couplings to the others by the heat flux, and we gave that sum's delta function a Gaussian's standard deviation of 1.2 meV, which is four spacings of the lower half of the modes. The modes have Bose–Einstein statistics, and the structure is frozen at every temperature. Anharmonicity, the long free paths of sound waves, any electrons' heat and a film's interfaces are left out.", "known_error": "It usually reads low, and it failed its check on films. For about 55 bulk oxide glasses at room temperature, it gave a median 0.8 of the measured value, and 0.65 to 1.1 for eight in ten. About a quarter of those were measured as diffusivities, which we multiplied by our own heat capacities. For 19 oxide and nitride films the median was 0.8 too, but that range was 0.5 to 1.6, and it predicted the changes between one laboratory's films no better than assuming none. In–Zn and In–Ga–Zn oxides read 0.45 to 0.75, and no oxide of Hf or Zr could be checked. Other temperatures are nearly unchecked, and the cold values can be much lower still, as Si₃N₄'s was at 100 K.", "at_300_k_w_per_m_k": 0.68, "along_x_y_and_z_at_300_k_w_per_m_k": [0.677, 0.688, 0.674], "by_temperature_w_per_m_k": {"100 K": 0.332, "150 K": 0.46, "200 K": 0.556, "250 K": 0.628, "300 K": 0.68, "400 K": 0.747, "500 K": 0.786, "600 K": 0.811}}, "dielectric_response": {"method": "Perturbation theory in r²SCAN+rVV10 by our DFT code, on a shifted 2×2×2 mesh, with the ions' part from the harmonic modes at Γ. One soft mode can dominate that part in a cell.", "known_error": "These weren't themselves checked against measurements. In 356 oxide cells both constants were a median 2% above those of a method in VASP, whose static constant erred by about 25% against measured oxides. That one was 1.6 to 1.8 times too high for five of nine films with much La or Zr, and only 0.4 to 0.6 of the four highest measured constants, those of Nb₂O₅, SrTa₂O₆, LaLuO₃ and a bismuth borate.", "electronic_dielectric_constant": 3.55, "static_dielectric_constant": 13.3, "mean_born_charges_e": {"Al": 2.88, "Hf": 4.76, "Lu": 3.65, "O": -2.18, "Si": 3.44}}, "run_times": ["r²SCAN+rVV10 relaxation, perturbation theory with a field and Allen–Feldman sums in our DFT code (100 atoms): 734 s on 16 vCPUs (AMD EPYC)."]}